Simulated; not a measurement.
{"formula": "Ba2Mg3In2", "space_group": "C2/m", "property": "relaxed structure and formation energy", "method": {"name": "r²SCAN", "program": "dft", "known_error": "On alloys and other crystals with few anions or none in our tests, it missed measured formation enthalpies by 0.05 eV per atom and volumes by 1.5% on average. Its competing phases and elements may have used any of our builds. Put on one zero, their energies agreed within 0.13 meV per atom in nine of ten, but about one magnetic run in fifty ended in another state."}, "notes": ["The hull is built from a list of measured and predicted phases of these elements, in the same method. Most of those were relaxed by a learned potential and then loosely by DFT, which in a few left the potential's cell as it was.", "The states at the Fermi level are averaged over about 0.1 eV.", "A label such as Mg1 counts that element's sites, in the structure's order.", "The formation energy is relative to bcc Ba, hcp Mg and tetragonal In.", "Our list of phases has no other structure of this formula, so none was compared."], "caution": "Some of these results are doubtful; see the notes after them.", "values": {"formation_energy_eV_per_atom": -0.315, "energy_above_hull_meV_per_atom": 64, "cohesive_energy_eV_per_atom": 2.32, "band_gap_eV": 0.0, "states_at_fermi_level_per_eV_per_atom": 0.49, "unenhanced_sommerfeld_coefficient_mJ_per_K2_per_mol_of_atoms": 1.16, "density_g_per_cm3": 4.18, "volume_Å3_per_atom": 32.78, "magnetic_order": "ferromagnetic", "kind_of_order_is_decided_in_this_method": false, "net_moment_μB_per_formula_unit": 0.38, "dimensions_of_bonding": 3, "is_polar": false, "nearest_neighbours_Å": {"Mg–In": 3.0, "Ba–In": 3.67}, "neighbours": {"Ba": "4 In (2 at 3.67, 1 at 3.68 and 1 at 3.69 Å), 8 Mg at 3.76 to 4.10 Å and 3 Ba (1 at 4.10 and 2 at 4.35 Å)", "Mg1": "4 In at 3.04 Å, 2 Mg at 3.11 Å and 6 Ba (4 at 4.03 and 2 at 4.10 Å) [icosahedron]", "Mg2": "3 In (1 at 3.00 and 2 at 3.05 Å), 3 Mg (1 at 3.11 and 2 at 3.50 Å) and 5 Ba (2 at 3.76, 1 at 3.91 and 2 at 3.94 Å)", "In": "5 Mg (1 at 3.00, 2 at 3.04 and 2 at 3.05 Å), 1 In at 3.63 Å and 4 Ba (2 at 3.67, 1 at 3.68 and 1 at 3.69 Å)"}, "lowest_mixture_of_other_formulas": [{"formula": "BaMgIn", "space_group": "P4/nmm", "share_of_atoms": 0.756, "formation_energy_eV_per_atom": -0.439, "structure_is_from": "Alexandria"}, {"formula": "Ba2Mg17", "space_group": "R-3m", "share_of_atoms": 0.16, "formation_energy_eV_per_atom": -0.068, "structure_is_from": "the Materials Project"}, {"formula": "BaMg2In2", "space_group": "I4/mmm", "share_of_atoms": 0.084, "formation_energy_eV_per_atom": -0.421, "structure_is_from": "the Materials Project"}], "energy_above_that_mixture_meV_per_atom": 64}, "structure": {"cell": {"a": 12.84, "b": 4.88, "c": 8.368, "beta": 118.92}, "sites": [["Ba", "4i", 0.3641, 0, 0.2355], ["Mg", "2a", 0, 0, 0], ["Mg", "4i", 0.1386, 0, 0.4247], ["In", "4i", 0.3576, 0, 0.7915]], "relaxed_in": "r²SCAN", "before_relaxation": {"source": "a calculated one from the Alexandria database", "space_group": "C2/m", "cell": {"a": 12.792, "b": 4.925, "c": 8.305, "beta": 118.08}, "sites": [["Ba", "4i", 0.3611, 0, 0.2357], ["Mg", "2a", 0, 0, 0], ["Mg", "4i", 0.1308, 0, 0.4259], ["In", "4i", 0.358, 0, 0.789]]}}, "notes_on_the_results": {"notes": ["DFT reaches this structure both by itself and after a learned potential has taken the relaxation's first steps. No distortion of lower symmetry was looked for, except any that an order of spins or orbitals brings, so the crystal may be unstable against one.", "The magnetic order is undecided, since a rougher run with opposed spins, which are slight within the atomic spheres, ended near or below parallel spins and wasn't followed up. DFT often gives a metal weak moments that the real one lacks, so this one's may not be real."]}, "run_times": {"relaxation_and_ground_state": ["The learned potential PET-MAD, first guess at the structure, which DFT may not use (7 atoms): 9 s on 4 vCPUs (Intel Xeon).", "r²SCAN single point, 6 runs (7 atoms): from 15 s (144 k-points, light settings) to 2.1 min (144 k-points, spin-polarised, light settings) on 4 vCPUs (Intel Xeon), summing to 4.6 min.", "r²SCAN single point, 9 runs: from 5 s (7 atoms, 196 k-points, spin-polarised, light settings) to 51 s (14 atoms, 96 k-points, spin-polarised, light settings) on 16 vCPUs, summing to 3.0 min.", "r²SCAN relaxation, 5 runs (7 atoms): from 8 s (192 k-points, 4 steps) to 37 s (200 k-points, spin-polarised, 7 steps) on 16 vCPUs (Intel Xeon), summing to 96 s.", "r²SCAN single point with band energies (7 atoms, 400 k-points, bands at 298 k-points, spin-polarised): 17 s on 16 vCPUs (AMD EPYC).", "Together these used 98 vCPU-minutes."]}}